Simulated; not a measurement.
{"formula": "Cs3Sc2ZrTe6", "space_group": "C2/m", "property": "magnetic ordering temperature, exchange couplings and magnons", "method": {"name": "r²SCAN linear response, with a classical Monte Carlo", "program": "The DFT code and UppASD 6.0.2"}, "notes": ["The spins are turned slightly, with all the electrons free to relax, and the energy is mapped on E = −Σ J e·e over pairs of unit vectors, so a positive J favours parallel spins.", "The model leaves out anisotropy, which can hold a collinear order against a small gain.", "The Curie–Weiss temperature is much rougher than an ordering temperature, and can have the wrong sign where couplings compete.", "A coupling's neighbours are the number of such pairs that an atom of its first site has, on average.", "The values leave out spin–orbit coupling."], "caution": "Some of these results are doubtful; see the notes after them.", "structure": {"cell": {"a": 7.398, "b": 12.815, "c": 9.188, "beta": 105.57}, "sites": [["Cs", "2a", 0, 0, 0], ["Cs", "4g", 0, 0.3331, 0], ["Sc", "4h", 0, 0.1666, 0.5], ["Zr", "2d", 0, 0.5, 0.5], ["Te", "4i", 0.2291, 0, 0.6848], ["Te", "8j", 0.2278, 0.3337, 0.6846]], "relaxed_in": "r²SCAN+rVV10", "starting_structure": "a calculated one from the Alexandria database"}, "values": {"curie_temperature_K": null, "mean_field_temperature_K": null, "curie_weiss_temperature_K": 9.6, "model_keeps_the_order": false, "magnon_bandwidth_meV": null, "mean_spins_with_what_they_induce_μB": {"Zr": 0.51}, "chief_couplings": [{"pair": "Zr–Zr", "distance_Å": 7.4, "neighbours": 6, "J_meV": 0.46}, {"pair": "Zr–Zr", "distance_Å": 9.19, "neighbours": 2, "J_meV": -0.2}, {"pair": "Zr–Zr", "distance_Å": 11.0, "neighbours": 4, "J_meV": -0.15}, {"pair": "Zr–Zr", "distance_Å": 12.81, "neighbours": 6, "J_meV": 0.2}, {"pair": "Zr–Zr", "distance_Å": 13.25, "neighbours": 2, "J_meV": -0.12}, {"pair": "Zr–Zr", "distance_Å": 14.8, "neighbours": 4, "J_meV": -0.05}]}, "ground_state": {"method": "r²SCAN+rVV10", "program": "dft", "energy_above_hull_meV_per_atom": 30, "magnetic_order": "ferromagnetic", "kind_of_order_is_decided_in_this_method": false}, "notes_on_the_results": {"notes": ["No d or f shell in it has a moment of over 0.25 μB, so the model takes the atoms with the largest moments for its spins. Such moments needn't act as rigid spins, so its temperatures may be far off.", "In this calculation it is a metal.", "All of one atom's couplings add up to: Zr +2.49 meV. The model fades them out between 12 and 24 Å, and each sum is of the faded ones, though the chief couplings are given whole.", "Cooled in UppASD, the model ends in another collinear order, 0.99 meV per spin below this order. That gain is 44.3% of the cooled state's energy. In that state the Zr–Zr pairs at 9.19 Å that are parallel in this order have a mean cosine of −1.00, and the Zr–Zr pairs at 11.00 Å that are parallel in this order have a mean cosine of −1.00.", "In a classical Monte Carlo (UppASD) the cooled state orders at 13 K, against 17 K in mean field. Since that state isn't the collinear order that was calculated, neither of its temperatures is given as a value. Couplings from small turns may not hold so far from the calculated order, so they suggest only that turning some spins would lower it. Moments this small change their size as they turn, which the model leaves out, so the temperatures may be wrong by a factor of two or more.", "The response is on a k-mesh of 245 points, with a smearing of 0.1 eV.", "A metal's distant couplings converge slowly. In our test on 142 metals of up to 16 atoms, by the force theorem, a k-mesh 1.5 times as fine, with the couplings faded out by 36 Å, changed the mean-field temperature by a median 1%. It changed those stiffnesses and magnon speeds that we would give as values by a median 3%, and one in ten by over 14%, and it reversed the order's stability against small turns in 9 of the metals.", "The remaining notes are on the crystal's structure and ground state.", "The magnetic order is undecided, since the lowest states are too close to rank with confidence. DFT often gives a metal weak moments that the real one lacks, so this one's may not be real.", "The ground state's Fermi level lies about 0.4 eV above a gap of about 0.8 eV, with 1 electron between them for every 12 atoms."]}, "run_times": {"this_property": ["r²SCAN single point (12 atoms, 40 k-points, spin-polarised, light settings): 26 s on 4 vCPUs (Intel Xeon).", "r²SCAN single point with exchange couplings (12 atoms, 245 k-points, spin-polarised): 6.7 min on 16 vCPUs (Intel Xeon).", "UppASD, classical Heisenberg Monte Carlo temperature scan with the model's ground state (1 spin and 70 couplings per cell, supercells of some thousands of spins): 3.4 min on 2 vCPUs (AMD EPYC).", "Together these used 1.9 vCPU-hours."]}}